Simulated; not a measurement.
{"formula": "ThCo9Si2", "space_group": "I4_1/amd", "property": "relaxed structure and formation energy", "method": {"name": "r²SCAN", "program": "our DFT code", "known_error": "On magnetic metals in our tests, it missed measured formation enthalpies by 0.08 eV per atom and volumes by 2% on average. Its competing phases and elements may have used any of our builds. Put on one zero, their energies agreed within 0.13 meV per atom in nine of ten, but about one magnetic run in fifty ended in another state."}, "notes": ["A learned potential took the relaxation's first steps, and DFT finished it. No distortion of lower symmetry was looked for, except any that an order of spins or orbitals brings, so the crystal may be unstable against one.", "The values with spin–orbit coupling rest on a further run, with no atom moved and the spins started along c. All the others leave it out. In our tests on ThN and ThTe, the coupling raised the formation energy by 0.01 eV per atom in our DFT code, but by 0.06 and 0.03 in VASP.", "The hull is built from a list of measured and predicted phases of these elements, in the same method. Most of those were relaxed by a learned potential and then loosely by DFT, which in a few left the potential's cell as it was.", "In our tests the cohesive energies of 22 transition metals missed by 0.4 eV per atom on average, and a compound carries its elements' errors in proportion.", "In our tests the cohesive energies of Th to Cm missed by up to 1 eV per atom.", "The states at the Fermi level are averaged over about 0.1 eV.", "A label such as Co1 counts that element's sites, in the structure's order.", "The formation energy is relative to fcc Th, ferromagnetic fcc Co (lower in r²SCAN than its usual form) and diamond Si.", "r²SCAN puts the magnetic metals Cr, Fe and Co too low in energy beside many of their compounds, so one that has been made can seem unstable, most of all where that element is among its competing phases. In our tests, the formation energies of CoSb, Co₂P, Zr₂Co, HfCo₂, FeGe, FeSi and Cr₃Si lay about 0.1 to 0.2 eV per atom above measured ones, but those of Pt's alloys with Cr or Fe (CrPt₃, FePt, FePt₃ and Fe₃Pt) lay about as far below.", "Thorium has no stable isotope, so this crystal is radioactive.", "r²SCAN can give a metal moments that are too large, or that the real one lacks, and can choose the wrong order."], "values": {"formation_energy_eV_per_atom": -0.227, "energy_above_hull_meV_per_atom": 82, "cohesive_energy_eV_per_atom": 5.04, "band_gap_eV": 0.0, "states_at_fermi_level_per_eV_per_atom": 0.68, "unenhanced_sommerfeld_coefficient_mJ_per_K2_per_mol_of_atoms": 1.61, "density_g_per_cm3": 9.03, "volume_Å3_per_atom": 12.54, "magnetic_order": "ferromagnetic", "kind_of_order_is_decided_in_this_method": true, "net_moment_μB_per_formula_unit": 12.63, "formation_energy_with_spin_orbit_eV_per_atom": -0.232, "band_gap_with_spin_orbit_eV": 0.0, "states_at_fermi_level_with_spin_orbit_per_eV_per_atom": 0.68, "dimensions_of_bonding": 3, "is_polar": false, "nearest_neighbours_Å": {"Co–Co": 2.34, "Co–Si": 2.36, "Th–Co": 3.05}, "neighbours": {"Th": "18 Co (8 at 3.05, 8 at 3.13 and 2 at 3.29 Å) and 4 Si at 3.44 Å", "Co1": "4 Si at 2.53 Å, 8 Co at 2.61 Å and 2 Th at 3.29 Å", "Co2": "8 Co at 2.34 to 2.67 Å, 2 Si at 2.36 and 2.37 Å and 2 Th at 3.05 and 3.13 Å", "Si": "10 Co (4 at 2.36, 4 at 2.37 and 2 at 2.53 Å) and 2 Th at 3.44 Å"}, "shortest_distances_of_other_pairs_Å": {"Si–Si": 3.76}, "lowest_mixture_of_other_formulas": [{"formula": "Co", "share_of_atoms": 0.583}, {"formula": "ThCo2Si2", "space_group": "I4/mmm", "share_of_atoms": 0.417, "formation_energy_eV_per_atom": -0.74, "structure_is_from": "the Materials Project"}], "energy_above_that_mixture_meV_per_atom": 82}, "structure": {"origin_choice": 2, "cell": {"a": 9.567, "c": 6.58}, "sites": [["Th", "4a", 0, 0.75, 0.125], ["Co", "4b", 0, 0.25, 0.375], ["Co", "32i", 0.1225, 0.0406, 0.1944], ["Si", "8d", 0, 0, 0.5]], "relaxed_in": "r²SCAN", "before_relaxation": {"source": "a calculated one from the Materials Project", "space_group": "I4_1/amd", "origin_choice": 2, "cell": {"a": 9.614, "c": 6.398}, "sites": [["Th", "4a", 0, 0.75, 0.125], ["Co", "4b", 0, 0.25, 0.375], ["Co", "32i", 0.1229, 0.042, 0.1913], ["Si", "8d", 0, 0, 0.5]]}}, "notes_on_the_results": {"notes": ["Another structure of this formula, one from the Materials Project in space group I4_1/amd too, with much the same sites, lies 6 meV per atom above the crystal."]}, "run_times": {"relaxation_and_ground_state": ["Our DFT code, r²SCAN single point, 2 runs (24 atoms): 31 s (160 k-points, light settings) and 39 s (32 k-points, spin-polarised) on 4 vCPUs (Intel Xeon).", "Our DFT code, r²SCAN single point, 13 runs (spin-polarised): from 17 s (24 atoms, 160 k-points, light settings) to 2.1 min (48 atoms, 80 k-points, light settings) on 16 vCPUs (AMD EPYC), summing to 8.8 min.", "Our DFT code, r²SCAN relaxation, 6 runs (24 atoms, spin-polarised): from 36 s (160 k-points, 7 steps) to 3.1 min (160 k-points, 8 steps) on 16 vCPUs (AMD EPYC), summing to 8.8 min.", "Our DFT code, r²SCAN single point with band energies (24 atoms, 320 k-points, bands at 89 k-points, spin-polarised): 56 s on 16 vCPUs (AMD EPYC).", "Our DFT code, r²SCAN single point with density of states (24 atoms, 81 k-points, 648-point k-mesh for the density of states, spin-polarised): 28 s on 16 vCPUs (AMD EPYC).", "Our DFT code, r²SCAN+SOC single point with density of states (24 atoms, 81 k-points, 648-point k-mesh for the density of states): 1.9 min on 16 vCPUs (AMD EPYC).", "Together these used 5.7 vCPU-hours."]}}